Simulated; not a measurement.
{"formula": "K4CdZnGe2", "space_group": "C2/m", "property": "electric field gradients and quadrupole couplings", "method": {"name": "r²SCAN", "program": "dft", "known_error": "In our tests on 74 crystals, 83 quadrupole couplings of various elements lay typically 10% from the measured ones, and within 25% four times in five, though small ones can be far off."}, "notes": ["The gradients are for atoms at rest. Vzz is the tensor's principal value of largest size. A coupling is the size of eQVzz/h, for the isotope's tabulated quadrupole moment Q (Stone, IAEA, INDC(NDS)-0833, 2021)."], "caution": "The crystal's structure or ground state is in some doubt; see the notes after the results.", "structure": {"cell": {"a": 7.998, "b": 10.484, "c": 6.16, "beta": 91.17}, "sites": [["K", "8j", 0.1403, 0.3301, 0.7487], ["Cd", "2a", 0, 0, 0], ["Zn", "2c", 0, 0, 0.5], ["Ge", "4i", 0.2463, 0, 0.734]], "relaxed_in": "r²SCAN", "starting_structure": "a calculated one from the Open Quantum Materials Database"}, "values": {"sites": {"K": {"Vzz_1e21_V_per_m2": -1.14, "asymmetry": 0.36, "isotope": "39K", "quadrupole_coupling_size_MHz": 1.67, "highest_NQR_line_MHz": 0.852}, "Cd": {"Vzz_1e21_V_per_m2": -26.8, "asymmetry": 0.25}, "Zn": {"Vzz_1e21_V_per_m2": -13.6, "asymmetry": 0.21, "Vzz_axis": "towards a neighbouring Ge", "isotope": "67Zn", "quadrupole_coupling_size_MHz": 40.2, "highest_NQR_line_MHz": 12.0}, "Ge": {"Vzz_1e21_V_per_m2": 3.08, "asymmetry": 0.43, "isotope": "73Ge", "quadrupole_coupling_size_MHz": 14.6, "highest_NQR_line_MHz": 2.39}}}, "ground_state": {"method": "r²SCAN", "program": "dft", "energy_above_hull_meV_per_atom": 2, "magnetic_order": "none"}, "notes_on_the_results": {"notes": ["The remaining notes are on the crystal's structure and ground state.", "In r²SCAN, a gap as narrow as this crystal's is often half the real one, or less."]}, "run_times": {"this_property": ["r²SCAN single point with electric field gradients (8 atoms, 144 k-points): 24 s on 4 vCPUs (Intel Xeon)."]}}